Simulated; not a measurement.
{"series": "Wet etching of Si(OH)₃–Si(SiH₃)₂GeH₃, with 3 further water molecules", "what_changes": "the etchant", "about": "These values are gathered from the members' own records, and the series may have further members that aren't given here. A pair of members is compared in the methods that have both. The methods disagree on it if two put it in opposite orders, each by more than any stated margin, and it's otherwise too close to tell if one is within that margin. Signs are counted likewise. A percentage is null where the mean size is within the margin. Agreement between methods doesn't show that they're right.", "quantities": [{"quantity": "the free-energy barrier at 25 °C, in kJ/mol, as the largest rise from the separate reactants, their complex or an intermediate", "methods_and_checks": ["Each cluster is a free molecule, whose name gives the bond that breaks after a dash, or as atoms 1 and 2 of its SMILES, and one step's rate isn't a film's etch rate. The functionals' values are def2-TZVPD single points by PySCF 2.15.1, in SMD water unless another continuum is named, on B3LYP-D4's structures, which a learned potential proposed, and with B3LYP-D4's vibrations. Any CCSD(T) is Psi4 1.11's DLPNO, with MP2's correction to the basis limit and ωB97M-V's solvation. The separate reactants are the cluster alone, and the etchant with its waters, each at 1 mol/L but for water, which is pure. Every method's barrier is along the path whose top is the lowest found by ωB97M-V, though it may start from a minimum beside that path, and every method's highest free energy is on that same path, which needn't be the lowest by the other methods. These calculations missed their check against measurements. ωB97M-V's barriers are 13 kJ/mol (17%) off on average for molecules in water, and order 49 of 53 clearly different pairs rightly, but its differences are about as far off as the measured ones are large. Against films' etch rates it's 27 kJ/mol (30%) off for Si, Ge and their compounds, and 44 (54%) too low for metals' oxides. It orders only 24 of 35 clear pairs of films rightly, and wrongly makes nitride faster than silica in dilute HF, and Ge slower than Si in H₂O₂.", {"for": ["OH⁻"], "about": "Water's own path also runs in such a bath, so a barrier above water's doesn't mean that this etchant slows the step."}, {"for": ["H₂O₂, as an oxidant", "HO₂⁻, as an oxidant", "peracetic acid, as an oxidant"], "about": "In our oxidations by peroxides, ωB97M-V is on average 14 kJ/mol (about 12% of the barrier) above CCSD(T) at 100 highest saddles whose O–O is over 1.7 Å, by up to 49, but on average level with it at 292 shorter ones. So a barrier with a long O–O is probably too high, and its choice between two mechanisms with unlike O–O lengths is unreliable."}, {"for": ["H₂O₂, as an oxidant", "HO₂⁻, as an oxidant", "peracetic acid, as an oxidant"], "about": "The products' complex is the lowest oxidised form that was found, which may lie further steps beyond the last saddle."}], "members": [{"member": "water", "note": "Associative.", "ωB97M-V": 70.3, "PBE0-D3(BJ)": 71.4, "r²SCAN-D4": 67.1, "LC-ωPBE-D3(BJ)": 86.9}, {"member": "OH⁻", "note": "Associative.", "ωB97M-V": 54.7, "PBE0-D3(BJ)": 64.7, "r²SCAN-D4": 59.2, "LC-ωPBE-D3(BJ)": 56.7, "ωB97M-V in C-PCM": 51.2}, {"member": "HF", "note": "Associative.", "ωB97M-V": 49.8, "PBE0-D3(BJ)": 50.6, "r²SCAN-D4": 45.5, "LC-ωPBE-D3(BJ)": 69.6, "ωB97M-V in C-PCM": 61.7}, {"member": "F⁻", "note": "Associative.", "ωB97M-V": 36.5, "PBE0-D3(BJ)": 43.9, "r²SCAN-D4": 36.7, "LC-ωPBE-D3(BJ)": 52.2, "ωB97M-V in C-PCM": 42.6}, {"member": "HF₂⁻", "note": "Associative.", "ωB97M-V": 44.0, "PBE0-D3(BJ)": 50.8, "r²SCAN-D4": 39.7, "LC-ωPBE-D3(BJ)": 59.1, "ωB97M-V in C-PCM": 42.7}, {"member": "H₂O₂, as an oxidant", "note": "Oxidation in several steps.", "ωB97M-V": 104.9, "PBE0-D3(BJ)": 86.4, "r²SCAN-D4": 55.6, "LC-ωPBE-D3(BJ)": 128.6, "ωB97M-V in C-PCM": 106.4}, {"member": "HO₂⁻, as an oxidant", "note": "Oxidation in several steps.", "ωB97M-V": 40.0, "PBE0-D3(BJ)": 45.5, "r²SCAN-D4": 42.3, "LC-ωPBE-D3(BJ)": 68.4, "ωB97M-V in C-PCM": 36.2}, {"member": "peracetic acid, as an oxidant", "note": "Oxidation in several steps.", "ωB97M-V": 68.5, "PBE0-D3(BJ)": 68.7, "r²SCAN-D4": 57.3, "LC-ωPBE-D3(BJ)": 83.5, "ωB97M-V in C-PCM": 78.2}]}, {"quantity": "the path's highest free energy above the separate reactants at 25 °C, in kJ/mol", "methods_and_checks": ["Each cluster is a free molecule, whose name gives the bond that breaks after a dash, or as atoms 1 and 2 of its SMILES, and one step's rate isn't a film's etch rate. The functionals' values are def2-TZVPD single points by PySCF 2.15.1, in SMD water unless another continuum is named, on B3LYP-D4's structures, which a learned potential proposed, and with B3LYP-D4's vibrations. Any CCSD(T) is Psi4 1.11's DLPNO, with MP2's correction to the basis limit and ωB97M-V's solvation. The separate reactants are the cluster alone, and the etchant with its waters, each at 1 mol/L but for water, which is pure. Every method's barrier is along the path whose top is the lowest found by ωB97M-V, though it may start from a minimum beside that path, and every method's highest free energy is on that same path, which needn't be the lowest by the other methods. These calculations missed their check against measurements. ωB97M-V's barriers are 13 kJ/mol (17%) off on average for molecules in water, and order 49 of 53 clearly different pairs rightly, but its differences are about as far off as the measured ones are large. Against films' etch rates it's 27 kJ/mol (30%) off for Si, Ge and their compounds, and 44 (54%) too low for metals' oxides. It orders only 24 of 35 clear pairs of films rightly, and wrongly makes nitride faster than silica in dilute HF, and Ge slower than Si in H₂O₂.", {"for": ["OH⁻"], "about": "Water's own path also runs in such a bath, so a barrier above water's doesn't mean that this etchant slows the step."}, {"for": ["H₂O₂, as an oxidant", "HO₂⁻, as an oxidant", "peracetic acid, as an oxidant"], "about": "In our oxidations by peroxides, ωB97M-V is on average 14 kJ/mol (about 12% of the barrier) above CCSD(T) at 100 highest saddles whose O–O is over 1.7 Å, by up to 49, but on average level with it at 292 shorter ones. So a barrier with a long O–O is probably too high, and its choice between two mechanisms with unlike O–O lengths is unreliable."}, {"for": ["H₂O₂, as an oxidant", "HO₂⁻, as an oxidant", "peracetic acid, as an oxidant"], "about": "The products' complex is the lowest oxidised form that was found, which may lie further steps beyond the last saddle."}], "members": [{"member": "water", "ωB97M-V": 70.3, "PBE0-D3(BJ)": 71.4, "r²SCAN-D4": 67.1, "LC-ωPBE-D3(BJ)": 86.9}, {"member": "OH⁻", "ωB97M-V": 32.8, "PBE0-D3(BJ)": 38.6, "r²SCAN-D4": 30.3, "LC-ωPBE-D3(BJ)": 41.1, "ωB97M-V in C-PCM": 30.2}, {"member": "HF", "ωB97M-V": 49.8, "PBE0-D3(BJ)": 50.6, "r²SCAN-D4": 45.5, "LC-ωPBE-D3(BJ)": 69.6, "ωB97M-V in C-PCM": 61.7}, {"member": "F⁻", "ωB97M-V": 36.5, "PBE0-D3(BJ)": 43.9, "r²SCAN-D4": 36.7, "LC-ωPBE-D3(BJ)": 52.2, "ωB97M-V in C-PCM": 42.6}, {"member": "HF₂⁻", "ωB97M-V": 44.0, "PBE0-D3(BJ)": 50.8, "r²SCAN-D4": 39.7, "LC-ωPBE-D3(BJ)": 59.1, "ωB97M-V in C-PCM": 42.7}, {"member": "H₂O₂, as an oxidant", "ωB97M-V": 104.9, "PBE0-D3(BJ)": 86.4, "r²SCAN-D4": 55.6, "LC-ωPBE-D3(BJ)": 128.6, "ωB97M-V in C-PCM": 106.4}, {"member": "HO₂⁻, as an oxidant", "ωB97M-V": 36.1, "PBE0-D3(BJ)": 36.6, "r²SCAN-D4": 30.8, "LC-ωPBE-D3(BJ)": 67.7, "ωB97M-V in C-PCM": 32.8}, {"member": "peracetic acid, as an oxidant", "ωB97M-V": 68.5, "PBE0-D3(BJ)": 68.7, "r²SCAN-D4": 57.3, "LC-ωPBE-D3(BJ)": 83.5, "ωB97M-V in C-PCM": 78.2}]}, {"quantity": "the free energy of the whole reaction with the neutral reagent, between separate molecules with no explicit water at 25 °C, in kJ/mol", "methods_and_checks": ["Each cluster is a free molecule, whose name gives the bond that breaks after a dash, or as atoms 1 and 2 of its SMILES, and one step's rate isn't a film's etch rate. The functionals' values are def2-TZVPD single points by PySCF 2.15.1, in SMD water unless another continuum is named, on B3LYP-D4's structures, which a learned potential proposed, and with B3LYP-D4's vibrations. Any CCSD(T) is Psi4 1.11's DLPNO, with MP2's correction to the basis limit and ωB97M-V's solvation. The separate reactants are the cluster alone, and the etchant with its waters, each at 1 mol/L but for water, which is pure.", "Against eight measured equilibria, ωB97M-V's net reactions are 28 kJ/mol (109%) too favourable for the four in which HF replaces a borate's OH, and 6 (47%) off on average for the rest.", {"for": ["HF"], "about": "Against the NBS tables (Wagman et al., J. Phys. Chem. Ref. Data 11, Suppl. 2, 1982), ωB97M-V in SMD hydrates a lone HF 14 kJ/mol (43%) too weakly, and a water 4 kJ/mol (16%) too strongly, which by itself makes the side with HF too high."}], "members": [{"member": "water", "ωB97M-V": -115.3, "PBE0-D3(BJ)": -95.5, "r²SCAN-D4": -110.4, "LC-ωPBE-D3(BJ)": -99.5, "CCSD(T)": -113.1, "ωB97M-V in C-PCM": -119.5}, {"member": "HF", "ωB97M-V": -149.5, "PBE0-D3(BJ)": -128.3, "r²SCAN-D4": -146.7, "LC-ωPBE-D3(BJ)": -132.5, "CCSD(T)": -148.2, "ωB97M-V in C-PCM": -151.3}, {"member": "H₂O₂, as an oxidant", "ωB97M-V": -512.8, "PBE0-D3(BJ)": -487.5, "r²SCAN-D4": -502.1, "LC-ωPBE-D3(BJ)": -501.3, "CCSD(T)": -522.6, "ωB97M-V in C-PCM": -511.8}, {"member": "peracetic acid, as an oxidant", "ωB97M-V": -516.2, "PBE0-D3(BJ)": -488.5, "r²SCAN-D4": -496.0, "LC-ωPBE-D3(BJ)": -505.7, "CCSD(T)": -523.2, "ωB97M-V in C-PCM": -513.2}], "agreement": {"margin": 4.0, "all methods": {"on_each_member's_sign": {"agree": 4, "disagree": 0}, "on_each_pair's_order": {"agree": 5, "disagree": 1}}, "PBE0-D3(BJ) against ωB97M-V": {"on_each_member's_sign": {"agree": 4, "disagree": 0}, "on_each_pair's_order": {"agree": 5, "disagree": 0, "too_close_to_tell": 1}, "mean_difference": 23.5, "mean_absolute_difference_as_percent_of_the_mean_size": 7.3, "mean_absolute_difference_in_changes_between_members_as_percent_of_their_mean_size": 1.8}, "r²SCAN-D4 against ωB97M-V": {"on_each_member's_sign": {"agree": 4, "disagree": 0}, "on_each_pair's_order": {"agree": 5, "disagree": 0, "too_close_to_tell": 1}, "mean_difference": 9.65, "mean_absolute_difference_as_percent_of_the_mean_size": 3.0, "mean_absolute_difference_in_changes_between_members_as_percent_of_their_mean_size": 3.7}, "LC-ωPBE-D3(BJ) against ωB97M-V": {"on_each_member's_sign": {"agree": 4, "disagree": 0}, "on_each_pair's_order": {"agree": 5, "disagree": 0, "too_close_to_tell": 1}, "mean_difference": 13.7, "mean_absolute_difference_as_percent_of_the_mean_size": 4.2, "mean_absolute_difference_in_changes_between_members_as_percent_of_their_mean_size": 1.5}, "CCSD(T) against ωB97M-V": {"on_each_member's_sign": {"agree": 4, "disagree": 0}, "on_each_pair's_order": {"agree": 5, "disagree": 0, "too_close_to_tell": 1}, "mean_difference": -3.33, "mean_absolute_difference_as_percent_of_the_mean_size": 1.6, "mean_absolute_difference_in_changes_between_members_as_percent_of_their_mean_size": 2.8}, "ωB97M-V in C-PCM against ωB97M-V": {"on_each_member's_sign": {"agree": 4, "disagree": 0}, "on_each_pair's_order": {"agree": 5, "disagree": 0, "too_close_to_tell": 1}, "mean_difference": -0.5, "mean_absolute_difference_as_percent_of_the_mean_size": 0.8, "mean_absolute_difference_in_changes_between_members_as_percent_of_their_mean_size": 1.6}}}]}